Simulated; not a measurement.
{"material": "amorphous SiO₂/largely crystalline HfO₂ with an oxide layer of 75% Nb and 25% Li", "family": "dipole layers between amorphous silica and largely crystalline hafnia", "design": {"dopant": "Li", "codopant": "Nb", "share": 75}, "added_cations_1e14_per_cm2": {"Li": 1.81, "Nb": 5.44}, "method": "Learned potentials made this structure. NEP89 quenched the two films, and PET-MAD relaxed them, and then, with every mass set to 25 u, melted the middle of the stack at 5000 K, held it at 3200 K for 4.5 ps, cooled it to 1400 K in 9 ps and then to 100 K, and relaxed it. r²SCAN at 500 eV (PAW, Γ point, dipole correction) then relaxed it for up to 12 steps, towards 0.12 eV/Å. Atoms tagged 0 stayed where the potentials put them, and those tagged 2 moved as one body. The undoped stacks' and crystalline oxides' values were calculated beforehand in the DFT code, with the same PAW files. A threshold shift is the vacuum step of a blank, which is the same stack with a layer of HfO₂, less this stack's.", "check_against_measurements": "This method missed its check: for six elements, differences between mean shifts were 0.32 V off, where 0.25 was allowed and predicting no change gives 0.44. That supports a large change's direction, and not its size. The other quantities are unchecked. No measured shift was compared for Li. No measured shift was compared for Nb.", "limits": "There is no silicon channel, gate metal or fixed charge, and the layer was put at the interface by hand. The potentials have no explicit long-range electrostatics. PET-MAD's energies favour large dipoles more than r²SCAN's do, so it probably exaggerates differences between layers. The slab's free faces can set its gap. The melt's height is fixed by an assumed volume for each oxide, which the added thickness mostly repeats.", "note": "This is one small glass. Its step scatters from glass to glass by 0.6 to 1.2 V, depending on the layer, so only the mean of many is a prediction. A state's shares are as the DFT code divides it among the atoms, and another division would give other shares.", "zero_of_the_shifts": "The blank only adds HfO₂ to HfO₂, which should shift nothing, yet its vacuum step lies 0.26 ± 0.05 V from that of the stack with no layer, for an unknown cause. So the zero of these shifts is unsure by about that much, and those from the blank were mostly more negative than the measured ones.", "threshold_shift_of_all_cells_V": {"mean": -0.38, "standard_error": 0.066, "cells": 128, "mean_from_the_stack_with_no_layer": -0.116}, "r2SCAN": {"vacuum_step_hafnia_less_silica_eV": -2.113, "slab_gap_eV": 3.133, "highest_filled_state_shares": {"O": 0.94, "Si": 0.02, "Hf": 0.02, "Nb": 0.01, "Li": 0.0}, "lowest_empty_state_shares": {"O": 0.32, "Si": 0.0, "Hf": 0.08, "Nb": 0.59, "Li": 0.0}, "threshold_shift_V": 0.207, "largest_force_left_eV_per_angstrom": 0.118, "dopants": {"Li": {"effective_coordination_number": 3.13, "oxygen_bond_angstrom": 2.019, "share_of_its_oxygens_on_Si": 0.29, "share_of_its_oxygens_on_Hf": 0.71}, "Nb": {"effective_coordination_number": 4.53, "oxygen_bond_angstrom": 1.898, "share_of_its_oxygens_on_Si": 0.33, "share_of_its_oxygens_on_Hf": 0.56}}, "Si_O_Si_bridges": 42, "oxygens_on_one_Si": 12, "O_O_bonds": 0}, "structure_from_the_learned_potentials": {"cell_angstrom": [10.5, 10.5, 29.0], "elements": "O O O O O Si O Si O O O O Si O Si O Si O Si O O O O Si O Si Si Si O Si O O O Si O Si Si O Si Si O O Si O O Si O Si O O O O O O O Si Si O O O O Si O O O O O O Si O O Si O Hf O O O O Hf Hf O O Hf O O Hf O O Hf O Hf O O O O O Hf O Hf O O O O O O O Hf O O O Hf Hf Hf O O Hf O Hf Hf O O O Hf Hf Hf O O O O O O Hf Hf Hf O O Hf O O O O O O Hf O Nb O O Nb Li O Nb O Nb O Nb O O O O O O Nb O O O Li O", "tags": "000101110101011001100000000101101110000000101101110011000101111110111101122221211211221121212222121122221221211221121212221111222112111211111212111111111111111111111111", "positions_angstrom": [[1.98, 3.914, 7.846], [7.871, 2.614, 7.964], [5.545, 5.747, 6.468], [5.015, 7.779, 10.137], [4.013, 0.08, 5.888], [1.188, 1.778, 11.638], [3.657, 4.633, 10.95], [10.111, 6.619, 13.351], [9.98, 6.447, 5.086], [7.129, 2.079, 12.857], [4.756, 4.007, 8.235], [4.684, 0.893, 12.485], [0.583, 4.335, 8.575], [7.185, 9.344, 9.713], [5.787, 6.617, 11.023], [0.914, 9.46, 8.825], [7.845, 2.907, 6.349], [3.178, 5.135, 13.844], [1.962, 0.133, 9.412], [8.814, 4.104, 5.827], [8.344, 1.584, 5.513], [6.611, 7.559, 8.145], [1.002, 4.284, 5.432], [5.262, 9.753, 6.504], [1.362, 9.98, 6.311], [8.335, 0.04, 6.036], [10.143, 5.045, 5.926], [7.92, 1.056, 11.944], [5.351, 8.254, 5.88], [7.888, 7.148, 15.238], [0.174, 3.02, 11.879], [2.798, 0.661, 8.139], [9.807, 5.539, 12.214], [7.744, 8.873, 11.177], [10.256, 7.988, 18.475], [9.176, 7.733, 5.724], [5.084, 4.227, 6.666], [10.095, 8.07, 7.021], [2.203, 3.553, 6.258], [0.196, 9.522, 7.376], [6.27, 3.27, 6.098], [4.989, 9.603, 8.091], [3.935, 1.42, 11.164], [9.394, 0.018, 7.291], [8.3, 1.514, 10.386], [4.799, 4.049, 9.886], [2.123, 1.965, 5.953], [4.154, 4.863, 12.542], [9.346, 8.888, 11.456], [5.974, 5.189, 10.212], [6.756, 10.362, 6.375], [8.835, 9.25, 5.107], [4.933, 6.317, 12.377], [7.144, 10.114, 12.04], [10.26, 2.956, 8.748], [2.582, 0.539, 6.54], [6.294, 7.138, 6.597], [3.248, 0.084, 10.452], [7.734, 7.048, 5.916], [8.731, 7.344, 13.858], [8.704, 4.025, 10.36], [10.088, 4.38, 11.156], [7.185, 7.356, 11.431], [5.108, 3.642, 12.926], [0.91, 1.104, 10.178], [10.331, 5.324, 7.529], [4.867, 2.425, 10.248], [0.681, 4.949, 10.066], [8.738, 2.712, 9.355], [6.748, 8.247, 15.466], [3.7, 4.014, 5.849], [5.881, 8.65, 9.064], [6.886, 7.66, 18.251], [1.791, 7.484, 22.386], [5.289, 0.801, 23.914], [0.041, 1.114, 22.088], [5.288, 3.608, 23.852], [0.082, 0.05, 18.099], [8.792, 2.234, 22.381], [8.72, 1.082, 18.514], [10.489, 2.515, 18.31], [1.789, 0.801, 23.909], [3.496, 8.712, 19.668], [5.316, 2.63, 20.243], [5.292, 8.861, 23.86], [5.292, 7.485, 22.391], [1.86, 4.938, 19.744], [10.302, 5.232, 17.995], [3.542, 10.15, 23.486], [2.215, 10.273, 19.382], [0.043, 10.152, 23.484], [8.43, 10.302, 16.8], [3.54, 1.116, 22.094], [8.791, 6.049, 23.911], [5.286, 6.048, 23.914], [7.045, 8.893, 21.909], [0.112, 3.951, 19.753], [0.041, 6.368, 22.092], [3.489, 3.717, 19.775], [8.602, 7.604, 20.296], [1.789, 6.048, 23.907], [3.54, 6.368, 22.091], [1.787, 3.608, 23.847], [7.04, 6.369, 22.099], [1.456, 3.325, 15.646], [3.534, 3.638, 21.897], [0.038, 4.897, 23.476], [3.147, 2.972, 17.945], [0.04, 8.888, 21.906], [7.207, 5.161, 18.068], [8.782, 6.497, 18.605], [3.537, 4.898, 23.478], [5.29, 2.234, 22.385], [8.93, 10.172, 19.992], [1.798, 7.847, 20.262], [7.042, 10.151, 23.49], [5.329, 8.086, 20.272], [1.79, 2.233, 22.378], [7.063, 3.686, 19.738], [1.794, 8.859, 23.855], [8.79, 3.61, 23.85], [0.036, 3.639, 21.893], [6.415, 9.832, 16.614], [3.345, 4.184, 15.686], [0.31, 9.297, 19.82], [7.356, 5.641, 15.377], [7.039, 3.642, 21.899], [7.041, 1.119, 22.1], [8.792, 8.86, 23.863], [1.589, 8.476, 16.724], [2.076, 5.558, 16.644], [7.039, 4.899, 23.483], [7.153, 9.007, 19.857], [1.754, 1.486, 18.204], [8.638, 2.372, 20.234], [8.796, 0.802, 23.911], [10.114, 9.079, 16.652], [4.877, 5.249, 16.739], [2.3, 0.676, 16.448], [3.669, 7.091, 18.441], [8.991, 7.329, 16.476], [3.55, 8.892, 21.904], [1.84, 2.392, 20.212], [8.792, 7.487, 22.392], [7.459, 2.669, 17.966], [0.446, 4.75, 16.153], [6.539, 2.978, 15.293], [5.165, 5.089, 19.594], [7.503, 3.98, 16.361], [2.71, 7.328, 13.631], [0.155, 5.794, 14.64], [3.033, 9.483, 16.164], [10.301, 9.604, 14.748], [10.434, 9.684, 12.912], [2.685, 2.346, 11.664], [5.343, 6.301, 18.173], [8.814, 4.956, 20.001], [4.496, 9.366, 17.473], [0.706, 7.76, 12.981], [9.313, 0.692, 12.704], [1.295, 0.44, 12.621], [3.337, 8.888, 14.53], [5.445, 1.923, 13.899], [5.758, 0.469, 15.215], [9.243, 3.648, 15.97], [6.758, 0.033, 18.642], [1.801, 6.37, 18.399], [3.975, 2.489, 14.959]]}, "structure_after_r2SCAN": {"cell_angstrom": [10.5, 10.5, 29.0], "elements": "O O O O O Si O Si O O O O Si O Si O Si O Si O O O O Si O Si Si Si O Si O O O Si O Si Si O Si Si O O Si O O Si O Si O O O O O O O Si Si O O O O Si O O O O O O Si O O Si O Hf O O O O Hf Hf O O Hf O O Hf O O Hf O Hf O O O O O Hf O Hf O O O O O O O Hf O O O Hf Hf Hf O O Hf O Hf Hf O O O Hf Hf Hf O O O O O O Hf Hf Hf O O Hf O O O O O O Hf O Nb O O Nb Li O Nb O Nb O Nb O O O O O O Nb O O O Li O", "tags": "000101110101011001100000000101101110000000101101110011000101111110111101122221211211221121212222121122221221211221121212221111222112111211111212111111111111111111111111", "positions_angstrom": [[1.98, 3.914, 7.846], [7.871, 2.614, 7.964], [5.545, 5.747, 6.468], [5.012, 7.825, 10.122], [4.013, 0.08, 5.888], [1.166, 1.858, 11.562], [3.631, 4.721, 10.885], [10.16, 6.739, 13.229], [9.98, 6.447, 5.086], [7.123, 2.145, 12.865], [4.756, 4.007, 8.235], [4.644, 0.995, 12.479], [0.583, 4.335, 8.575], [7.18, 9.403, 9.67], [5.8, 6.675, 10.996], [0.914, 9.46, 8.825], [7.845, 2.907, 6.349], [3.152, 5.241, 13.767], [1.949, 0.145, 9.401], [8.814, 4.104, 5.827], [8.344, 1.584, 5.513], [6.611, 7.559, 8.145], [1.002, 4.284, 5.432], [5.262, 9.753, 6.504], [1.362, 9.98, 6.311], [8.335, 0.04, 6.036], [10.143, 5.045, 5.926], [7.902, 1.1, 11.959], [5.351, 8.254, 5.88], [7.977, 7.454, 15.077], [0.132, 3.071, 11.845], [2.798, 0.661, 8.139], [9.774, 5.626, 12.148], [7.748, 8.941, 11.124], [10.241, 8.371, 18.387], [9.176, 7.733, 5.724], [5.084, 4.227, 6.666], [10.095, 8.07, 7.021], [2.203, 3.553, 6.258], [0.196, 9.522, 7.376], [6.27, 3.27, 6.098], [4.989, 9.603, 8.091], [3.906, 1.478, 11.134], [9.394, 0.018, 7.291], [8.312, 1.559, 10.414], [4.798, 4.097, 9.872], [2.123, 1.965, 5.953], [4.12, 4.972, 12.47], [9.355, 9.003, 11.346], [5.973, 5.234, 10.207], [6.756, 10.362, 6.375], [8.835, 9.25, 5.107], [4.916, 6.412, 12.337], [7.126, 10.155, 12.013], [10.26, 2.956, 8.748], [2.582, 0.539, 6.54], [6.294, 7.138, 6.597], [3.225, 0.122, 10.459], [7.734, 7.048, 5.916], [8.839, 7.607, 13.698], [8.683, 4.073, 10.317], [10.055, 4.438, 11.12], [7.198, 7.42, 11.393], [5.106, 3.761, 12.813], [0.891, 1.143, 10.125], [10.331, 5.324, 7.529], [4.863, 2.478, 10.248], [0.679, 4.973, 10.053], [8.736, 2.732, 9.348], [6.838, 8.559, 15.26], [3.7, 4.014, 5.849], [5.891, 8.668, 9.045], [6.902, 8.085, 18.049], [1.802, 7.904, 22.227], [5.299, 1.22, 23.755], [0.051, 1.534, 21.928], [5.298, 4.028, 23.692], [0.117, 0.46, 17.972], [8.802, 2.653, 22.222], [8.727, 1.451, 18.355], [10.535, 2.939, 18.103], [1.799, 1.221, 23.75], [3.511, 9.07, 19.476], [5.328, 3.023, 20.101], [5.303, 9.281, 23.701], [5.303, 7.905, 22.231], [1.86, 5.317, 19.568], [10.276, 5.589, 17.847], [3.552, 10.569, 23.326], [2.281, 10.677, 19.209], [0.053, 10.571, 23.324], [8.484, 10.611, 16.666], [3.551, 1.535, 21.934], [8.802, 6.468, 23.752], [5.297, 6.467, 23.754], [7.056, 9.313, 21.749], [0.108, 4.324, 19.592], [0.051, 6.787, 21.932], [3.5, 4.127, 19.618], [8.562, 7.973, 20.144], [1.8, 6.467, 23.748], [3.551, 6.788, 21.932], [1.798, 4.028, 23.687], [7.051, 6.788, 21.939], [1.46, 3.457, 15.666], [3.545, 4.057, 21.737], [0.049, 5.317, 23.317], [3.244, 3.347, 17.772], [0.051, 9.308, 21.746], [7.204, 5.546, 17.899], [8.778, 6.87, 18.45], [3.547, 5.318, 23.318], [5.3, 2.653, 22.225], [8.95, 10.558, 19.838], [1.804, 8.263, 20.114], [7.053, 10.571, 23.33], [5.34, 8.474, 20.108], [1.8, 2.652, 22.219], [7.066, 4.087, 19.578], [1.805, 9.279, 23.696], [8.8, 4.029, 23.691], [0.046, 4.059, 21.734], [6.48, 10.058, 16.523], [3.344, 4.365, 15.646], [0.358, 9.72, 19.675], [7.426, 5.951, 15.207], [7.049, 4.062, 21.739], [7.052, 1.538, 21.941], [8.803, 9.28, 23.704], [1.685, 8.823, 16.794], [2.041, 5.777, 16.492], [7.05, 5.318, 23.323], [7.17, 9.395, 19.709], [1.793, 1.872, 18.002], [8.688, 2.769, 20.072], [8.806, 1.222, 23.752], [10.176, 9.41, 16.564], [4.872, 5.623, 16.577], [2.343, 0.954, 16.317], [3.644, 7.357, 18.349], [9.046, 7.664, 16.335], [3.56, 9.311, 21.745], [1.86, 2.784, 20.034], [8.803, 7.907, 22.232], [7.46, 3.046, 17.844], [0.419, 4.898, 16.076], [6.393, 3.311, 15.237], [5.201, 5.464, 19.426], [7.473, 4.304, 16.206], [2.754, 7.544, 13.44], [0.128, 5.919, 14.545], [3.093, 9.765, 16.05], [10.487, 9.688, 14.668], [10.446, 9.755, 12.818], [2.658, 2.431, 11.584], [5.338, 6.688, 17.987], [8.807, 5.346, 19.858], [4.546, 9.57, 17.376], [0.781, 7.836, 12.825], [9.265, 0.716, 12.771], [1.277, 0.531, 12.546], [3.302, 9.066, 14.442], [5.395, 2.102, 13.836], [5.671, 0.692, 15.214], [9.185, 3.853, 15.808], [6.789, 0.419, 18.484], [1.772, 6.743, 18.166], [3.89, 2.674, 14.829]]}, "run_times": ["melt and quench of 2 cells with the learned potential PET-MAD, 64 runs (168 atoms): 2,368 to 6,025 s each on 4 vCPUs (AMD EPYC, Intel Xeon).", "r²SCAN relaxation, 128 runs (168 atoms): 86 to 1,017 s each on 16 vCPUs (AMD EPYC, Intel Xeon).", "HSE06 single point, 4 runs (168 atoms): 381 to 480 s each on 16 vCPUs (AMD EPYC)."]}